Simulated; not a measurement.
{"formula": "MgSiAs2", "space_group": "I-42d", "property": "point defect", "of": {"defect": "Al on Mg's site"}, "method": {"name": "HSE06 supercell at one k-point, with the atoms held where r²SCAN left them after a search in PBEsol, and corrected for its size", "program": "VASP 6.6.1, with our DFT code for the band gap and the permittivities, and pydefect 0.10.1 for the correction", "known_error": "Twenty donors' levels were 0.13 eV from measured ones on average, but the eight deeper than 0.1 eV were 0.3 off and the worst 1.2."}, "notes": ["Charges from +1 to −1 were calculated, in a supercell of 48 atoms whose images lie 10.8 Å apart. There, at one k-point, VASP relaxed seven defect structures with PBEsol, and then, with r²SCAN, the best at each charge that the defect held. A relaxation stops, often at its first step in the second functional, once it is predicted to gain under 4 meV more in the first or 8 meV in the second, and that gain is counted. One that runs out of steps may have up to 50 meV left. The size correction (after Kumagai and Oba) uses a static permittivity of 10.7 to 11.0 by axis.", "A DX centre isn't ruled out, since the search has missed that deep state of charge −1 in other such donors. Only the nearest neighbours are listed, so longer bonds may be left out.", "A shallow level's depth isn't the hybrid's own, since the model takes its mass and permittivity from the study in r²SCAN.", "The remaining notes are on the crystal's structure and ground state.", "The gap in r²SCAN is typically 20 to 30% too narrow, by our tests."], "values": {"host_band_gap_eV": 1.81, "stable_charges": [1, 0], "further_charges_may_be_stable": true, "transition_levels": [{"charges": "+1/0", "above_valence_band_eV": 1.77, "below_conduction_band_eV": 0.04, "kind": "shallow donor"}]}, "structure": {"cell": {"a": 5.917, "c": 10.686}, "sites": [["Mg", "4a", 0, 0, 0], ["Si", "4b", 0, 0, 0.5], ["As", "8d", 0.2865, 0.25, 0.125]], "relaxed_in": "r²SCAN", "starting_structure": "a calculated one from the Materials Project"}, "ground_state": {"method": "r²SCAN", "program": "our DFT code", "energy_above_hull_meV_per_atom": 0, "magnetic_order": "none"}, "notes_on_the_results": {"notes": ["VASP then ran HSE06 on two of the defect's structures and on the perfect cell, with the atoms held. Those are the states that were stable in r²SCAN or might become so, and the hybrid hasn't tested any other charge. The valence-band top is the perfect cell's highest level, moved by r²SCAN's step from its k-point to the true top, and the gap of 1.8 eV is HSE06's by our DFT code.", "As the Fermi level rises through the gap, the defect's charge goes from +1 to 0. (+1/0) is shallow: no deeper state of its electron was found, and a hydrogen-like model with a calculated band mass of 0.35 free-electron masses binds it by roughly 0.041 eV. No negative state was found to be stable in the gap.", "Counting from the valence-band top, the study from r²SCAN's energies, in the same gap, has (+1/0) shallow, about 0.041 eV from its own band's edge by a hydrogen-like model.", "At a charge of +1, it has 4 As at 2.53 Å, where Mg had 4 As at 2.62 Å."]}, "run_times": {"this_property": ["Our DFT code, r²SCAN single point (8 atoms, 75 k-points): 7 s on 4 vCPUs (Intel Xeon).", "Our DFT code, HSE06 single point with band energies (8 atoms, 75 k-points, bands at 3 k-points): 53 s on 16 vCPUs (Intel Xeon).", "Our DFT code, r²SCAN single point with band energies (8 atoms, 5×5×5 k-mesh, bands at 4 k-points): 11 s on 4 vCPUs (Intel Xeon).", "Our DFT code, r²SCAN DFPT Γ-point phonons, permittivity and Born charges with their ground state (8 atoms, 75 k-points, 144-point k-mesh for the field's response in a reduced basis): 3.8 min on 16 vCPUs (Intel Xeon).", "pydefect, finite-size charge corrections, 8 runs: 3 s each on 4 vCPUs (AMD EPYC), summing to 24 s.", "Its runs, timed or not, include those on the perfect crystal, and the semilocal search for the defect's structures."]}}